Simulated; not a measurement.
{"material": "Pnma Co₂Si(100) on I4/mcm Ni₂B(211)", "family": "joints between two conductors", "design": {"substrate": "Ni2B", "film": "Co2Si", "fit": 1}, "method": "One abrupt interface between two stoichiometric slabs in vacuum, at 0 K, with the film strained to the substrate. Indices are on the axes of each space group's standard setting. Each crystal was relaxed beforehand in r²SCAN+rVV10 in VASP. The learned potential PET-MAD ranked its faces and endings, and with D3 chose the arrangement, and but for magnetic metals and some other magnets set the film's thinning and inner displacements and each slab's far face, which DFT holds as they are. r²SCAN+rVV10 in our DFT code (PAW, 480 eV, dipole correction) relaxed up to 6 Å on each side of the interface, and the same atoms of each slab alone, for up to three pairs of endings. The values are those of the pair with the highest work of separation less the cost of its two cuts, which is the potential's less what the bare slabs gain in DFT.", "check_against_measurements": {"summary": "The works were compared with published values for 30 pairs. The 6 pairs of solid elements, whose values rest on estimated surface energies, were 0.27 J/m² off (root mean square), but the 24 of a metal on a carbide, nitride or boride, mostly measured as liquid drops and then raised by 28% (the median by which the solid metals' calculated surface energies exceed their liquids' measured surface tensions), were 1.3 J/m² too high on average, and their differences hardly beat predicting none (1.15 against 1.26 J/m²). The work functions of 41 faces, nearly all of elements, were 0.31 eV off, and 0.11 eV too low on average. Works between other compounds, and the distance, are unchecked. About a fifth of the library was added after this comparison: most of its magnets, ordered alloys and semimetals, every crystal of over 24 atoms, and those with Pr, Nd or a noble gas.", "properties": {"work of separation": {"bar": "missed, with an error in a change of 1.18 J/m², against a bar of 0.45 and 1.44 for predicting no change", "least_change_taken_as_resolved": "1.45 J/m²"}, "contact potential": {"bar": "missed, with an error in a change of 0.41 eV, against a bar of 0.30 and 0.82 for predicting no change", "least_change_taken_as_resolved": "0.45 eV"}}}, "warnings": ["Co₂Si is taken to have no magnetic order, and so has no spin here, whether or not r²SCAN would give it a moment.", "Nothing tests how far the two crystals would react in time, or whether this interface could be grown. Other faces, endings or oxygen contents can give very different values."], "substrate": {"formula": "Ni2B", "space_group": "I4/mcm", "lattice_lengths_A": [4.922, 4.922, 4.195], "face": "(211)", "cells_in_the_ending": 1, "outer_planes_before_relaxing": "NiB, Ni₂ at 0.5 Å, NiB at 0.9 Å, NiB at 2.0 Å", "on_the_relaxed_bare_face": "each element's outermost atom lies at a depth of 0.0 Å for B and 0.1 Å for Ni", "bare_work_function_eV": 5.3}, "film": {"formula": "Co2Si", "space_group": "Pnma", "lattice_lengths_A": [4.798, 3.659, 6.982], "face": "(100)", "cells_in_the_ending": 1, "outer_planes_before_relaxing": "Co, Co at 0.4 Å, CoSi at 1.1 Å, CoSi at 1.7 Å", "on_the_relaxed_bare_face": "each element's outermost atom lies at a depth of 0.0 Å for Co and 0.8 Å for Si", "note": "The lattice lengths are the unstrained crystal's, and the bare levels the strained film's.", "bare_work_function_eV": 4.03}, "fit": "2 cells of Co₂Si(100) on 2 of Ni₂B(211), with [010] along [11-3], in 52.1 Å² and 132 atoms; the film is strained by +3.9% and −1.8% in the plane and −0.4% along its normal", "values": {"work_of_separation_J_per_m2": 5.1, "shortest_distance_across_A": 1.99, "contact_potential_eV": -1.27}, "standard_errors": {}, "definitions": {"work_of_separation_J_per_m2": "The energy to part the interface into two relaxed slabs, with the film still strained.", "shortest_distance_across_A": "The shortest distance between an atom of the substrate and one of the film.", "contact_potential_eV": "The film's work function less the substrate's, on the bare faces that join."}, "search": ["the learned potential PET-MAD, with D3's dispersion, relaxed 48 placings of 3 pairs of endings, and has a work of separation of 5.32 J/m² for this one", "Ni₂B ends, before relaxing and in one cell of its face, in NiB, Ni₂ at 0.5 Å, NiB at 0.9 Å, NiB at 2.0 Å", "Co₂Si ends, before relaxing and in one cell of its face, in Co, Co at 0.4 Å, CoSi at 1.1 Å, CoSi at 1.7 Å"], "other_endings": ["in the same DFT with Co₂Si ending in Co, CoSi at 0.7 Å, CoSi at 1.3 Å, Co at 2.0 Å, which ranks 0.55 J/m² behind: contact potential −0.86 eV and work of separation 4.42 J/m², with a bare work function of 4.44 eV for Co₂Si and Co–B nearest across (its joined cell's furthest atom, of Ni, moved 0.33 Å)", "in the same DFT with Co₂Si ending in CoSi, CoSi at 0.7 Å, Co at 1.4 Å, Co at 1.8 Å, which ranks 0.72 J/m² behind: contact potential −0.52 eV and work of separation 4.38 J/m², with a bare work function of 4.78 eV for Co₂Si and Co–B nearest across (its joined cell's furthest atom, of Co, moved 0.42 Å)"], "bonding": "shortest distance across 1.99 Å (Co–B, the film's atom first); contacts within 1.17 times their covalent radii and 0.7 Å of both atoms' shortest: Co–B 13.4 per nm² at 1.99–2.13 Å, Co–Ni 34.5 per nm² at 2.20–2.68 Å, Si–Ni 7.7 per nm² at 2.44–2.62 Å", "structure": {"cell_A": [[3.248, 6.416, 0.0], [-4.88, 6.416, 0.0], [0.0, 0.0, 35.84]], "symbols": "B Ni Ni Ni Ni B B Ni Ni Ni Ni B B Ni Ni Ni Ni B B Ni Ni Ni Ni B B Ni Ni Ni Ni B B Ni Ni Ni Ni B B Ni Ni Ni Ni B B Ni Ni Ni Ni B B Ni Ni Ni Ni B B Ni Ni Ni Ni B B Ni Ni Ni Ni B B Ni Ni Ni Ni B Co Si Si Co Co Co Co Si Si Co Co Co Co Si Si Co Co Co Co Si Si Co Co Co Co Si Si Co Co Co Co Si Si Co Co Co Co Si Si Co Co Co Co Si Si Co Co Co Co Si Si Co Co Co Co Si Si Co Co Co", "substrate_atoms": 72, "positions_from_the_learned_potential_A": [[0.88, 3.02, 6.67], [2.9, 6.13, 6.79], [-1.97, 9.77, 6.9], [-3.12, 7.63, 6.97], [0.85, 4.94, 7.28], [-1.03, 8.06, 7.25], [1.86, 6.39, 8.44], [0.77, 2.98, 8.68], [-4.19, 6.73, 8.92], [-2.03, 11.0, 8.92], [-2.1, 8.34, 9.24], [0.81, 4.93, 9.37], [-0.3, 3.38, 10.4], [1.84, 6.35, 10.54], [1.76, 3.71, 10.86], [0.68, 1.58, 10.88], [-0.22, 5.34, 11.19], [-2.17, 8.3, 11.35], [-3.26, 6.79, 12.32], [-0.31, 3.32, 12.47], [-1.22, 7.1, 12.81], [1.75, 4.98, 12.82], [-3.19, 8.72, 13.17], [-0.28, 5.28, 13.3], [-2.16, 10.22, 14.22], [-3.32, 6.72, 14.48], [0.68, 4.05, 14.74], [-1.28, 8.33, 14.81], [2.75, 5.73, 15.1], [-3.32, 8.59, 15.37], [-4.37, 7.09, 16.34], [-2.25, 10.09, 16.24], [-2.35, 7.52, 16.91], [0.64, 5.26, 16.8], [0.56, 2.7, 17.12], [2.66, 5.67, 17.14], [0.06, 9.44, 6.67], [-1.17, 6.13, 6.79], [-1.16, 3.36, 6.9], [0.95, 7.63, 6.97], [-3.21, 4.94, 7.28], [-0.22, 1.64, 7.25], [-2.21, 6.39, 8.44], [-0.04, 9.39, 8.68], [-0.13, 6.73, 8.92], [-1.22, 4.59, 8.92], [-1.28, 1.93, 9.24], [-3.25, 4.93, 9.37], [-1.11, 9.8, 10.4], [-2.23, 6.35, 10.54], [-2.31, 3.71, 10.86], [-0.14, 7.99, 10.88], [-1.04, 11.75, 11.19], [-1.36, 1.88, 11.35], [0.81, 6.79, 12.32], [-1.15, 9.75, 12.48], [-0.4, 0.68, 12.8], [-2.33, 4.99, 12.81], [0.87, 8.73, 13.13], [-1.09, 11.69, 13.31], [-1.33, 3.82, 14.14], [0.76, 6.72, 14.43], [-0.16, 10.5, 14.76], [-0.39, 1.91, 14.79], [-1.31, 5.77, 15.11], [0.77, 8.61, 15.22], [-0.28, 7.13, 16.22], [-1.41, 3.68, 16.09], [1.75, 7.56, 16.8], [-3.43, 5.21, 17.02], [-0.22, 9.11, 16.91], [-1.38, 5.66, 17.23], [0.3, 2.86, 29.17], [-2.54, 8.28, 29.1], [0.01, 5.02, 28.63], [-2.18, 6.09, 28.5], [-4.3, 7.14, 28.0], [0.02, 7.02, 27.63], [-2.15, 8.09, 26.88], [0.56, 2.74, 26.86], [-1.84, 5.93, 26.29], [0.29, 4.88, 26.24], [-4.02, 7.01, 25.6], [-0.31, 7.17, 25.2], [0.27, 2.88, 24.58], [-2.47, 8.25, 24.45], [-0.03, 5.03, 23.97], [-2.17, 6.09, 23.85], [-4.39, 7.19, 23.2], [0.07, 7.0, 22.84], [-2.17, 8.1, 22.22], [0.6, 2.72, 22.03], [-1.9, 5.96, 21.59], [0.28, 4.88, 21.48], [-3.96, 7.03, 20.79], [-0.34, 7.16, 20.52], [0.26, 2.87, 19.74], [-2.61, 8.33, 19.18], [0.03, 5.03, 19.17], [-2.18, 6.1, 19.13], [-4.5, 7.03, 18.38], [-0.19, 7.09, 18.2], [1.93, 6.07, 29.17], [-0.91, 11.48, 29.1], [1.63, 8.23, 28.63], [-0.55, 9.3, 28.5], [-2.68, 10.35, 28.0], [-1.61, 3.81, 27.63], [-0.53, 11.3, 26.88], [2.19, 5.95, 26.86], [-0.22, 9.14, 26.29], [1.91, 8.09, 26.24], [-2.39, 10.22, 25.6], [-1.93, 3.96, 25.2], [1.89, 6.09, 24.58], [-0.85, 11.45, 24.45], [1.6, 8.24, 23.97], [-0.54, 9.3, 23.85], [-2.78, 10.39, 23.21], [-1.56, 3.79, 22.85], [-0.56, 11.31, 22.19], [2.22, 5.93, 22.07], [-0.25, 9.14, 21.62], [1.9, 8.1, 21.46], [-2.39, 10.16, 20.81], [-1.97, 4.0, 20.53], [1.87, 6.11, 19.87], [-0.87, 11.47, 19.62], [1.62, 8.2, 19.14], [-0.54, 9.28, 19.27], [-2.7, 10.57, 18.46], [-1.65, 3.84, 18.27]], "relaxed_positions_A": [[0.88, 3.02, 6.67], [2.9, 6.13, 6.79], [-1.97, 9.77, 6.9], [-3.12, 7.63, 6.97], [0.85, 4.94, 7.28], [-1.03, 8.06, 7.25], [1.86, 6.39, 8.44], [0.77, 2.98, 8.68], [-4.19, 6.73, 8.92], [-2.03, 11.0, 8.92], [-2.1, 8.34, 9.24], [0.81, 4.93, 9.37], [-0.3, 3.38, 10.4], [1.84, 6.35, 10.54], [1.76, 3.71, 10.86], [0.68, 1.58, 10.88], [-0.22, 5.34, 11.19], [-2.17, 8.3, 11.35], [-3.26, 6.79, 12.32], [-0.31, 3.33, 12.47], [-1.22, 7.1, 12.81], [1.76, 4.98, 12.83], [-3.2, 8.72, 13.16], [-0.27, 5.28, 13.3], [-2.15, 10.21, 14.23], [-3.32, 6.73, 14.49], [0.68, 4.07, 14.75], [-1.27, 8.33, 14.81], [2.76, 5.73, 15.12], [-3.3, 8.62, 15.34], [-4.36, 7.09, 16.35], [-2.23, 10.08, 16.26], [-2.35, 7.5, 16.9], [0.65, 5.26, 16.81], [0.59, 2.69, 17.1], [2.66, 5.67, 17.19], [0.06, 9.44, 6.67], [-1.17, 6.13, 6.79], [-1.16, 3.36, 6.9], [0.95, 7.63, 6.97], [-3.21, 4.94, 7.28], [-0.22, 1.64, 7.25], [-2.21, 6.39, 8.44], [-0.04, 9.39, 8.68], [-0.13, 6.73, 8.92], [-1.22, 4.59, 8.92], [-1.28, 1.93, 9.24], [-3.25, 4.93, 9.37], [-1.11, 9.8, 10.4], [-2.23, 6.35, 10.54], [-2.31, 3.71, 10.86], [-0.14, 7.99, 10.88], [-1.04, 11.75, 11.19], [-1.36, 1.88, 11.35], [0.81, 6.79, 12.32], [-1.14, 9.75, 12.49], [-0.4, 0.68, 12.81], [-2.32, 4.99, 12.83], [0.86, 8.73, 13.14], [-1.09, 11.7, 13.31], [-1.33, 3.8, 14.16], [0.77, 6.73, 14.44], [-0.15, 10.51, 14.77], [-0.38, 1.91, 14.8], [-1.31, 5.75, 15.11], [0.79, 8.63, 15.21], [-0.28, 7.12, 16.22], [-1.38, 3.67, 16.12], [1.76, 7.54, 16.79], [-3.44, 5.21, 17.02], [-0.2, 9.09, 16.92], [-1.37, 5.66, 17.24], [0.32, 2.85, 29.18], [-2.52, 8.26, 29.11], [0.02, 5.0, 28.64], [-2.16, 6.08, 28.52], [-4.29, 7.12, 28.01], [0.03, 7.0, 27.64], [-2.14, 8.07, 26.9], [0.58, 2.72, 26.88], [-1.83, 5.91, 26.31], [0.3, 4.87, 26.26], [-4.0, 6.99, 25.61], [-0.29, 7.15, 25.22], [0.28, 2.86, 24.6], [-2.46, 8.23, 24.47], [-0.02, 5.02, 23.98], [-2.15, 6.07, 23.87], [-4.4, 7.18, 23.22], [0.08, 6.98, 22.84], [-2.17, 8.1, 22.24], [0.6, 2.7, 22.03], [-1.9, 5.96, 21.6], [0.27, 4.87, 21.48], [-3.96, 7.02, 20.8], [-0.34, 7.15, 20.52], [0.25, 2.87, 19.76], [-2.61, 8.31, 19.18], [-0.01, 5.03, 19.16], [-2.18, 6.09, 19.16], [-4.52, 7.07, 18.4], [-0.2, 7.09, 18.21], [1.94, 6.06, 29.18], [-0.9, 11.47, 29.11], [1.64, 8.21, 28.64], [-0.54, 9.28, 28.52], [-2.67, 10.33, 28.01], [-1.59, 3.8, 27.64], [-0.51, 11.28, 26.9], [2.2, 5.93, 26.88], [-0.21, 9.12, 26.31], [1.92, 8.07, 26.26], [-2.38, 10.2, 25.61], [-1.92, 3.95, 25.22], [1.91, 6.07, 24.6], [-0.83, 11.44, 24.47], [1.61, 8.23, 23.98], [-0.53, 9.28, 23.87], [-2.78, 10.38, 23.23], [-1.55, 3.77, 22.85], [-0.56, 11.3, 22.2], [2.22, 5.92, 22.07], [-0.25, 9.13, 21.63], [1.89, 8.1, 21.47], [-2.39, 10.15, 20.82], [-1.96, 3.99, 20.54], [1.86, 6.1, 19.87], [-0.89, 11.48, 19.55], [1.6, 8.19, 19.14], [-0.55, 9.28, 19.3], [-2.75, 10.55, 18.47], [-1.73, 3.84, 18.28]], "largest_force_eV_per_A": 0.025}, "notes_on_the_results": {"warnings": ["Co₂Si relaxed to a volume 6% under that of the measured structure from which it started."]}, "run_times": ["structure search with the learned potential PET-MAD and D3 (132 atoms): 254 s on 16 vCPUs (AMD EPYC).", "r²SCAN+rVV10 relaxation of a slab in our DFT code, 7 runs (60 to 132 atoms): 92 to 661 s each on 16 vCPUs (AMD EPYC, Intel Xeon).", "r²SCAN+rVV10 single point of a slab in our DFT code, 7 runs (60 to 132 atoms): 133 to 1,023 s each on 16 vCPUs (AMD EPYC, Intel Xeon)."]}